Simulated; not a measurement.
{"formula": "Li3InU3Se8", "space_group": "R-3m", "property": "electric field gradients and quadrupole couplings", "method": {"name": "r²SCAN", "program": "dft", "known_error": "In our tests on 74 crystals, none a known magnet or with a U, 83 quadrupole couplings lay typically 10% from the measured ones, but small ones can be far off, and in four salts with nearly degenerate d orbitals Fe's Mössbauer splittings were mostly 1.6 to 3 times too large."}, "notes": ["The gradients are for atoms at rest. Vzz is the tensor's principal value of largest size. A coupling is the size of eQVzz/h, for the isotope's tabulated quadrupole moment Q (Stone, IAEA, INDC(NDS)-0833, 2021). A site's number counts its element's sites in the structure's order.", "Spin–orbit coupling is left out, which can move the gradients at and beside In and U. In our tests it moved some heavy elements' by next to nothing, and Bi's in Bi₂Se₃ by over half.", "The gradients are those of the magnetic state, whose order, uneven filling of the orbitals or slight distortion can give a site a gradient or an asymmetry that the structure's symmetry forbids. Where it makes a site's atoms differ, the largest is given. An NQR line leaves out the hyperfine field of that order, which would split it.", "The remaining notes are on the crystal's structure and ground state.", "A partly filled 5f shell has several states in r²SCAN, and a calculation can end in one that is up to 0.1 eV per atom above the lowest, with another gap and another ranking of the magnetic orders.", "The ground state's moments on uranium are the spins alone, without the orbital moments that spin–orbit coupling brings. The real moments on uranium, and their order, may be quite different, or they may vanish.", "r²SCAN puts the filled 5f levels of uranium too high and the empty ones too low, which can close a gap, and then makes its magnetic order unreliable.", "r²SCAN can give a metal moments that are too large, or that the real one lacks, and can choose the wrong order."], "caution": "Some of these results are doubtful; see the notes after them.", "values": {"sites": {"Li": {"Vzz_1e21_V_per_m2": 0.03}, "In": {"Vzz_1e21_V_per_m2": -1.14, "asymmetry": 0.0, "Vzz_axis": "along c", "isotope": "115In", "quadrupole_coupling_size_MHz": 21.4, "highest_NQR_line_MHz": 3.56}, "U": {"Vzz_1e21_V_per_m2": null}, "Se1": {"Vzz_1e21_V_per_m2": -0.25, "asymmetry": 0.0}, "Se2": {"Vzz_1e21_V_per_m2": 9.75, "asymmetry": 0.04}}}, "structure": {"cell": {"a": 8.214, "c": 19.509}, "sites": [["Li", "9d", 0.5, 0, 0.5], ["In", "3a", 0, 0, 0], ["U", "9e", 0.5, 0, 0], ["Se", "6c", 0, 0, 0.2478], ["Se", "18h", 0.161, 0.839, 0.083]], "relaxed_in": "r²SCAN", "starting_structure": "a calculated one from the Alexandria database"}, "ground_state": {"method": "r²SCAN", "program": "dft", "energy_above_hull_meV_per_atom": 43, "magnetic_order": "ferromagnetic", "kind_of_order_is_decided_in_this_method": false}, "notes_on_the_results": {"notes": ["In 10²¹ V/m², Vzz comes out as +6.2 (asymmetry 0.72) at U. That isn't given as a value, since the f shell may be partly filled, and this calculation can't be relied on for which of its orbitals are filled.", "By Löwdin's projections, In's p orbital along the axis of Vzz holds 0.55 electrons, and the two across it 0.53 each on average. These counts move charge from anions to cations, so they compare only between sites with like neighbours, and to about 0.03 electron. In our tests an imbalance of under 0.2 electron followed the gradient poorly.", "At Li, Se1 and Se2, a coarser mesh of k-points may change the gradient by up to a quarter, or by 0.04 × 10²¹ V/m² where it is small.", "At Li the asymmetry comes out as 0.27, and 7Li's coupling and highest NQR line as 0.029 and 0.015 MHz. Only Vzz is given as a value, and it shows only that the gradient is near zero, since in a metal so small a one may be mostly the k-mesh's noise.", "The remaining notes are on the crystal's structure and ground state.", "The magnetic order is undecided, since the lowest states are too close to rank with confidence."]}, "run_times": {"this_property": ["r²SCAN single point with electric field gradients, 2 runs (15 atoms, spin-polarised): 52 s (6×6×6 k-mesh) and 96 s (8×8×8 k-mesh) on 16 vCPUs (AMD EPYC).", "r²SCAN single point (15 atoms, 6×6×6 k-mesh, spin-polarised): 62 s on 16 vCPUs (AMD EPYC).", "Together these used 56 vCPU-minutes."]}}